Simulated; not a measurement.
{"formula": "CuAl5", "space_group": "P4/mmm", "property": "plasma frequency and Fermi velocity", "method": {"name": "r²SCAN", "program": "The DFT code and BoltzTraP2 26.3.1", "known_error": "In our tests on 28 metals, its plasma frequencies missed the measured ones by 13% in the median and were mostly too high, most of all in the magnets Fe and FeSn, at 1.7 and 2.6 times the measured."}, "notes": ["BoltzTraP2 interpolated the bands from 1356 irreducible k-points. The sums over the Fermi surface are at 300 K, without spin–orbit coupling. The plasma frequency is Drude's, unscreened. All electrons are taken to have one mean free path λ, which isn't calculated. Correlations that make electrons heavier are left out."], "structure": {"cell": {"a": 2.811, "c": 11.418}, "sites": [["Cu", "1a", 0, 0, 0], ["Al", "1d", 0.5, 0.5, 0.5], ["Al", "2g", 0, 0, 0.3246], ["Al", "2h", 0.5, 0.5, 0.1456]], "relaxed_in": "r²SCAN", "starting_structure": "a calculated one from the Alexandria database"}, "values": {"plasma_frequency_eV": 9.73, "rms_fermi_velocity_1e5_m_per_s": 12.5, "resistivity_times_mean_free_path_1e-16_ohm_m2": 6.83, "lowest_plasma_frequency_eV": 8.82, "highest_plasma_frequency_eV": 10.15, "resistivity_times_mean_free_path_along_best_axis_1e-16_ohm_m2": 6.44, "resistivity_times_mean_free_path_along_worst_axis_1e-16_ohm_m2": 7.78}, "ground_state": {"method": "r²SCAN", "program": "dft", "energy_above_hull_meV_per_atom": 50, "magnetic_order": "none"}, "notes_on_the_results": {"notes": ["The plasma frequency is 10.15 eV in the ab plane and 8.82 along c, with a root mean square of 9.73. On their own k-mesh, these sums have 0.35 states per eV and atom at the Fermi level.", "The resistivity times λ is 6.44 × 10⁻¹⁶ Ω m² in the ab plane and 7.78 along c, with a harmonic mean of 6.83."]}, "run_times": {"this_property": ["r²SCAN single point with band energies, 5 runs (6 atoms, 484 k-points): from 9 s (bands at 98 k-points) to 13 s (bands at 320 k-points) on 4 vCPUs (AMD EPYC), summing to 56 s.", "r²SCAN single point with band energies, 2 runs (6 atoms, 484 k-points): 6 s (bands at 546 k-points) and 9 s (bands at 1,356 k-points) on 16 vCPUs (AMD EPYC).", "BoltzTraP2, band interpolation and Boltzmann transport, 4 runs (6 atoms): from 12 s (8 bands, 225 irreducible k-points) to 26 s (8 bands, 1,356 irreducible k-points) on 4 vCPUs (AMD EPYC), summing to 65 s.", "Together these used 12 vCPU-minutes."]}}